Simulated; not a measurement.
{"formula": "RbPrHgSe3", "space_group": "Cmcm", "property": "band gap", "method": {"name": "HSE06, without phonons or spin–orbit coupling, but for the values that name the coupling", "program": "our DFT code", "known_error": "In our tests on six semiconductors with 4f electrons in the core, HSE06's gap was narrower than the measured one, mostly an edge of absorption, by 0.35 eV on average and by up to 0.6."}, "notes": ["Real 4f levels can lie within the gap, and absorb light below it.", "The remaining notes are on the crystal's structure and ground state.", "Pr is calculated as trivalent, with its 4f electrons held in the core, so their moment and levels are left out. Its PAW file is pslibrary's, regenerated with an added f projector that was set by agreement with VASP.", "The ground state's values with spin–orbit coupling are our DFT code's without it, plus the changes that VASP finds in r²SCAN, since our DFT code can't add it with our PAW files that hold 4f electrons in the core."], "caution": "The crystal's structure or ground state is in some doubt; see the notes after the results.", "structure": {"cell": {"a": 4.349, "b": 15.016, "c": 11.315}, "sites": [["Rb", "4c", 0, 0.254, 0.25], ["Pr", "4a", 0, 0, 0], ["Hg", "4c", 0, 0.5436, 0.25], ["Se", "4c", 0, 0.9304, 0.25], ["Se", "8f", 0, 0.3673, 0.5519]], "relaxed_in": "r²SCAN+rVV10", "starting_structure": "a calculated one, made by putting other elements into a structure from the Materials Project or the Crystallography Open Database and relaxing it with the learned potential PET-OMat"}, "values": {"band_gap_eV": 2.14, "gap_type": "direct", "valence_top_at": "Γ", "conduction_bottom_at": "Γ", "least_direct_gap_eV": 2.14, "band_gap_with_spin_orbit_eV": 2.02, "least_direct_gap_with_spin_orbit_eV": 2.02}, "ground_state": {"method": "r²SCAN+rVV10", "program": "our DFT code", "energy_above_hull_meV_per_atom": 1, "band_gap_eV": 1.61, "band_gap_with_spin_orbit_eV": 1.49, "magnetic_order_without_4f_moments": "none"}, "notes_on_the_results": {"notes": ["The gap with spin–orbit coupling is HSE06's, less the 0.12 eV that the coupling takes from the gap in VASP's r²SCAN on this structure. That is only an estimate, and may be too wide, since VASP's band edges weren't searched for. The least direct gap with it is estimated in the same way. The coupling can't be added in our DFT code, since our PAW files with 4f electrons in the core are only scalar-relativistic.", "The remaining notes are on the crystal's structure and ground state.", "The ground state's band edges weren't searched for again with spin–orbit coupling, so its gap with that may be too wide."]}, "run_times": {"this_property": ["Our DFT code, HSE06 single point with band energies (12 atoms, 24 k-points, bands at 3 k-points): 2.3 min on 16 vCPUs (Intel Xeon)."]}}